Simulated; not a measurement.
{"formula": "Cd2BiI", "space_group": "I-42d", "property": "effective masses", "method": {"name": "r²SCAN+rVV10 without spin–orbit coupling or phonons, as the bare bands' conductivity masses, averaged over each edge's carriers at 300 K", "program": "The DFT code and BoltzTraP2 26.3.1", "known_error": "In our tests on two lead chalcogenides, of whose gaps spin–orbit coupling takes much, masses without it were about four times the measured ones or more."}, "notes": ["A carrier's mass is the harmonic mean over directions.", "The distance to the next band is the least at one k-point, among the states within 0.1 eV of the edge.", "A density-of-states mass gives the effective density of states at 300 K, and can lie under the conductivity mass where a band isn't parabolic.", "Coordinates of k are in the reciprocal axes of the conventional cell.", "The remaining notes are on the crystal's structure and ground state.", "Without spin–orbit coupling, the gap in r²SCAN+rVV10 of a compound of Pb, Bi or Po can be far wider than the real one, as it is in PbTe and Bi₂Te₃.", "With spin–orbit coupling a gap in r²SCAN+rVV10 is usually too narrow, so it needn't be nearer the real one than the gap without."], "caution": "Some of these results are doubtful; see the notes after them.", "values": {"electron_mass_mₑ": 0.047, "electron_masses_by_direction_mₑ": {"in the ab plane": 0.05, "along c": 0.041}, "electron_density_of_states_mass_mₑ": 0.041, "effective_density_of_conduction_states_at_300_K_per_cm3": 2.1e+17, "conduction_bottom_at": "Γ", "distance_to_the_next_conduction_band_eV": 2.25, "hole_mass_mₑ": 1.3, "hole_masses_by_direction_mₑ": {"in the ab plane": 1.3, "along c": 1.2}, "hole_density_of_states_mass_mₑ": 3.9, "effective_density_of_valence_states_at_300_K_per_cm3": 1.9e+20, "valence_top_at": "near k = (0.33, 0.33, 0)", "distance_to_the_next_valence_band_eV": 0.0}, "structure": {"cell": {"a": 6.676, "c": 13.924}, "sites": [["Cd", "8d", 0.2139, 0.25, 0.125], ["Bi", "4a", 0, 0, 0], ["I", "4b", 0, 0, 0.5]], "relaxed_in": "r²SCAN+rVV10", "starting_structure": "a calculated one from the Alexandria database"}, "ground_state": {"method": "r²SCAN+rVV10", "program": "dft", "energy_above_hull_meV_per_atom": 102, "magnetic_order": "none"}, "notes_on_the_results": {"notes": ["Spin–orbit coupling, which is left out, takes much of HSE06's gap, so the real masses may be far from these, and even several times lighter.", "Spin–orbit coupling may invert these bands, which would make these masses false.", "The remaining notes are on the crystal's structure and ground state.", "Spin–orbit coupling takes the ground state's density of states at the Fermi level from 0.00 to 0.08 per eV per atom."]}, "run_times": {"this_property": ["r²SCAN+rVV10 single point with band energies, 2 runs (8 atoms, 75 k-points): 13 s (bands at 1 k-point) and 40 s (bands at 27 k-points) on 4 vCPUs (Intel Xeon).", "r²SCAN+rVV10 single point with band energies, 5 runs (8 atoms, 75 k-points): from 24 s (bands at 154 k-points) to 70 s (bands at 320 k-points) on 16 vCPUs (Intel Xeon), summing to 3.2 min.", "BoltzTraP2, band interpolation and Boltzmann transport (8 atoms, 4 bands, 620 irreducible k-points): 9 s on 4 vCPUs (AMD EPYC).", "Together these used 56 vCPU-minutes."]}}